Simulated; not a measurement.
{"formula": "RbAg2ThCl8", "space_group": "P-1", "property": "magnetic ground state among collinear orders", "method": {"name": "r²SCAN+rVV10", "program": "dft", "known_error": "On insulators without a U in our tests, it told rightly whether a magnet has a net moment or is an antiferromagnet in 124 of 135, missed measured ordered moments by 0.4 μB on average, and gave an order to 9 of 22 that really have none. Its competing phases and elements may have used any of our builds. Put on one zero, their energies agreed within 0.13 meV per atom in nine of ten, but about one magnetic run in fifty ended in another state."}, "notes": ["The moments are spins alone, and a site's is that within a sphere whose radius is about 0.4 of its atom's shortest bond.", "A label such as Cl1 counts that element's sites, in the structure's order.", "The values leave out spin–orbit coupling."], "caution": "Some of these results are doubtful; see the notes after them.", "structure": {"cell": {"a": 6.403, "b": 6.258, "c": 9.183, "alpha": 99.34, "beta": 108.57, "gamma": 90.71}, "sites": [["Rb", "1a", 0, 0, 0], ["Ag", "2i", 0.4755, 0.3899, 0.8044], ["Th", "1b", 0, 0, 0.5], ["Cl", "2i", 0.2117, 0.489, 0.9571], ["Cl", "2i", 0.2387, 0.3724, 0.525], ["Cl", "2i", 0.2347, 0.8192, 0.3244], ["Cl", "2i", 0.3095, 0.9306, 0.7648]], "relaxed_in": "r²SCAN+rVV10", "starting_structure": "a calculated one from the Alexandria database"}, "values": {"magnetic_order": "antiferromagnetic", "kind_of_order_is_decided_in_this_method": true, "net_moment_μB_per_formula_unit": 0.0, "site_moments_μB": {"Ag": [0.13, -0.13], "Cl1": [0.05, -0.05]}, "list_of_orders": [{"order": "spins opposed in all of the Ag–Ag pairs at 3.64 Å, none at 6.00 Å and none at 6.23 Å", "energy_meV_per_magnetic_atom": -1.9}, {"order": "spins opposed in all of the Ag–Ag pairs at 3.64 Å, none at 6.00 Å and all at 6.23 Å", "energy_meV_per_magnetic_atom": -1.9}, {"order": "the ground state's order (spins opposed in all of the Ag–Ag pairs at 3.64 Å, all at 6.00 Å and all at 6.23 Å)", "energy_meV_per_magnetic_atom": -1.8}, {"order": "spins opposed in all of the Ag–Ag pairs at 3.64 Å, all at 6.00 Å and none at 6.23 Å", "energy_meV_per_magnetic_atom": -1.7}, {"order": "parallel spins", "energy_meV_per_magnetic_atom": 0}]}, "ground_state": {"method": "r²SCAN+rVV10", "program": "dft", "energy_above_hull_meV_per_atom": 105}, "notes_on_the_results": {"notes": ["By their coarse meshes of k-points, the list's energies can be several meV off.", "Spins are opposed in all of the Ag–Ag pairs at 3.54 Å. The spins form alternating (−1 1 2) layers, 3.3 Å apart.", "This is the lowest state found from 17 collinear starts. The list's distances and energies, per Ag, are from rougher runs with fewer k-points, on the structure relaxed from parallel spins. With the two compared states relaxed and with the full k-points, this state lies 6.9 meV per Ag below parallel spins. The order that is lowest in the list ends 0.1 meV per Ag above this one. The list leaves out further states, from 0.0 up.", "In r²SCAN+rVV10, a gap as narrow as this crystal's is often half the real one, or less."]}}